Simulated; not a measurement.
{"formula": "Sr(SeH)Br", "space_group": "C2/m", "property": "band gap", "method": {"name": "HSE06, without phonons or spin–orbit coupling, but for the values that name the coupling", "program": "dft", "known_error": "In our tests on crystals other than halides to which it gave 4 to 6 eV, HSE06 missed 14 measured band gaps by 0.4 eV on average, nearly always too narrow, and 28 edges of absorption by as much, either way."}, "notes": ["Coordinates of k are in the reciprocal axes of the conventional cell."], "structure": {"cell": {"a": 12.453, "b": 4.657, "c": 8.247, "beta": 102.64}, "sites": [["Sr", "4i", 0.2307, 0, 0.2333], ["H", "4i", 0.485, 0, 0.641], ["Se", "4i", 0.3649, 0, 0.601], ["Br", "4i", 0.1268, 0, 0.8619]], "relaxed_in": "r²SCAN+rVV10", "starting_structure": "a calculated one, made by putting other elements into a structure from the Materials Project or the Crystallography Open Database and relaxing it with the learned potential PET-OMat"}, "values": {"band_gap_eV": 4.3, "gap_type": "indirect", "valence_top_at": "zone-boundary point k = (1, 0, 0)", "conduction_bottom_at": "Γ", "least_direct_gap_eV": 4.33, "least_direct_gap_at": "Γ", "band_gap_with_spin_orbit_eV": 4.28}, "ground_state": {"method": "r²SCAN+rVV10", "program": "dft", "energy_above_hull_meV_per_atom": 67, "band_gap_eV": 3.75, "magnetic_order": "none"}, "notes_on_the_results": {"notes": ["The gap with spin–orbit coupling is HSE06's, less the 0.02 eV that the coupling takes from the gap in r²SCAN on this structure."]}, "run_times": {"this_property": ["HSE06 single point with band energies (8 atoms, 30 k-points, bands at 5 k-points): 18 s on 16 vCPUs (Intel Xeon).", "r²SCAN single point, 2 runs (8 atoms): 7 s (45 k-points) and 13 s (192 k-points) on 4 vCPUs (Intel Xeon).", "r²SCAN single point with band energies, 2 runs (8 atoms, 45 k-points): 19 s (bands at 62 k-points) and 26 s (bands at 100 k-points) on 4 vCPUs (Intel Xeon).", "r²SCAN+SOC single point with band energies (8 atoms, 45 k-points, with a search for the band edges over many further k-points): 21 s on 16 vCPUs (Intel Xeon).", "Together these used 15 vCPU-minutes.", "Of these, the runs added for a study of the band edges with spin–orbit coupling (methods run: r²SCAN, r²SCAN+SOC) used 9.9 vCPU-minutes.", "A calculation may also rest on runs that weren't added for it."]}}